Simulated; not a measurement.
{"formula": "LaMg16Al12", "space_group": "I-43m", "property": "plasma frequency and Fermi velocity", "method": {"name": "r²SCAN", "program": "The DFT code and BoltzTraP2 26.3.1", "known_error": "In our tests on 28 metals, its plasma frequencies missed the measured ones by 13% in the median and were mostly too high, most of all in the magnets Fe and FeSn, at 1.7 and 2.6 times the measured."}, "notes": ["BoltzTraP2 interpolated the bands from 5216 irreducible k-points. The sums over the Fermi surface are at 300 K, without spin–orbit coupling. The plasma frequency is Drude's, unscreened. All electrons are taken to have one mean free path λ, which isn't calculated. Correlations that make electrons heavier are left out."], "caution": "The crystal's structure or ground state is in some doubt; see the notes after the results.", "structure": {"cell": {"a": 10.53}, "sites": [["La", "2a", 0, 0, 0], ["Mg", "8c", 0.1825, 0.1825, 0.1825], ["Mg", "24g", 0.1413, 0.1413, 0.4612], ["Al", "24g", 0.0917, 0.0917, 0.7204]], "relaxed_in": "r²SCAN", "starting_structure": "a calculated one from the Materials Project"}, "values": {"plasma_frequency_eV": 3.86, "rms_fermi_velocity_1e5_m_per_s": 5.76, "resistivity_times_mean_free_path_1e-16_ohm_m2": 21.1}, "ground_state": {"method": "r²SCAN", "program": "dft", "energy_above_hull_meV_per_atom": 11, "magnetic_order": "none"}, "notes_on_the_results": {"notes": ["On their own k-mesh, these sums have 0.35 states per eV and atom at the Fermi level.", "The remaining notes are on the crystal's structure and ground state.", "Learned potentials relaxed some other structures of this formula and put them higher, and DFT didn't calculate them, so one may still be lower."]}, "run_times": {"this_property": ["r²SCAN single point with band energies, 18 runs (29 atoms, 5×5×5 k-mesh): from 7 s (bands at 10 k-points) to 2.8 min (bands at 1,043 k-points) on 16 vCPUs (AMD EPYC), summing to 25 min.", "BoltzTraP2, band interpolation and Boltzmann transport, 6 runs (29 atoms): from 4 s (8 bands, 10 irreducible k-points) to 73 s (11 bands, 1,903 irreducible k-points) on 4 vCPUs (AMD EPYC), summing to 1.8 min.", "BoltzTraP2, band interpolation and Boltzmann transport (29 atoms, 11 bands, 5,216 irreducible k-points): 4.9 min on 32 vCPUs (Intel Xeon).", "Together these used 9.4 vCPU-hours."]}}